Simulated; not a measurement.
{"formula": "Y2AuS", "space_group": "Cmcm", "property": "electric field gradients and quadrupole couplings", "method": {"name": "r²SCAN", "program": "dft", "known_error": "These runs use's own PAW data, which differ from the ground state's."}, "notes": ["The gradients are for atoms at rest. Vzz is the tensor's principal value of largest size. A coupling is the size of eQVzz/h, for the isotope's tabulated quadrupole moment Q (Stone, IAEA, INDC(NDS)-0833, 2021). A site's number counts its element's sites in the structure's order.", "Spin–orbit coupling is left out, which can move the gradients at and beside Au. In our tests it moved some heavy elements' by next to nothing, and Bi's in Bi₂Se₃ by over half."], "caution": "Some of these results are doubtful; see the notes after them.", "structure": {"cell": {"a": 3.923, "b": 22.583, "c": 4.119}, "sites": [["Y", "4c", 0, 0.0707, 0.25], ["Y", "4c", 0, 0.3142, 0.25], ["Au", "4c", 0, 0.4538, 0.25], ["S", "4c", 0, 0.1928, 0.25]], "relaxed_in": "r²SCAN", "starting_structure": "a calculated one from the Alexandria database"}, "values": {"sites": {"Y1": {"Vzz_1e21_V_per_m2": 2.33, "asymmetry": 0.64}, "Y2": {"Vzz_1e21_V_per_m2": -6.28, "asymmetry": 0.05}, "Au": {"Vzz_1e21_V_per_m2": -33.3, "asymmetry": 0.24, "Vzz_axis": "along b (towards a neighbouring Y)", "isotope": "197Au", "quadrupole_coupling_size_MHz": 440, "highest_NQR_line_MHz": 222}, "S": {"Vzz_1e21_V_per_m2": -1.94, "asymmetry": 0.59, "isotope": "33S", "quadrupole_coupling_size_MHz": 3.26, "highest_NQR_line_MHz": 1.72}}}, "ground_state": {"method": "r²SCAN", "program": "dft", "energy_above_hull_meV_per_atom": 5, "magnetic_order": "none"}, "notes_on_the_results": {"notes": ["By Löwdin's projections in the DFT code, Au's d orbitals hold 9.56 electrons, and dxy + dx²−y² − (dxz + dyz)/2 − dz² is 0.00, with z along the axis of Vzz. These counts move charge from anions to cations, so they compare only between sites with like neighbours, and to about 0.03 electron. A positive imbalance makes Vzz more positive, but uneven p orbitals, which aren't counted, often outweigh it.", "The gradient at Au is less sure than the known error says. Those of linear gold(I) were 11 to 38% too small, and those of square-planar gold(III) up to 1.9 mm/s off, most of all where the measured one is near zero.", "At Y1, Y2 and S, a coarser mesh of k-points may change the gradient by up to a quarter, or by 0.04 × 10²¹ V/m² where it is small."]}, "run_times": {"this_property": ["r²SCAN single point with electric field gradients (8 atoms, 2,520 k-points): 2.8 min on 4 vCPUs (Intel Xeon).", "r²SCAN single point with electric field gradients on a coarser k-mesh as a check (8 atoms, 1,404 k-points): 43 s on 4 vCPUs (Intel Xeon).", "r²SCAN single point (8 atoms, 560 k-points): 23 s on 4 vCPUs (AMD EPYC).", "Together these used 16 vCPU-minutes."]}}